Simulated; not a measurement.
{"formula": "AmMoN3", "space_group": "C2/c", "property": "electric field gradients and quadrupole couplings", "method": {"name": "r²SCAN", "program": "dft", "known_error": "In our tests on 74 crystals, none a known magnet or with a U, 83 quadrupole couplings lay typically 10% from the measured ones, but small ones can be far off, and in four salts with nearly degenerate d orbitals Fe's Mössbauer splittings were mostly 1.6 to 3 times too large."}, "notes": ["The gradients are for atoms at rest. Vzz is the tensor's principal value of largest size. A coupling is the size of eQVzz/h, for the isotope's tabulated quadrupole moment Q (Stone, IAEA, INDC(NDS)-0833, 2021). A site's number counts its element's sites in the structure's order.", "Spin–orbit coupling is left out, which can move the gradients at and beside Am. In our tests it moved some heavy elements' by next to nothing, and Bi's in Bi₂Se₃ by over half.", "The gradients are those of the magnetic state, whose order, uneven filling of the orbitals or slight distortion can give a site a gradient or an asymmetry that the structure's symmetry forbids. Where it makes a site's atoms differ, the largest is given. An NQR line leaves out the hyperfine field of that order, which would split it.", "The remaining notes are on the crystal's structure and ground state.", "Rough estimates, from structures that learned potentials relaxed, put some other structures of this formula higher, and DFT didn't calculate them.", "Nearly all the compounds of Am from which the hull is built are copies of like elements' compounds, so a missing competing phase is likelier than usual.", "A partly filled 5f shell has several states in r²SCAN, and a calculation can end in one that is up to 0.1 eV per atom above the lowest, with another gap and another ranking of the magnetic orders. In our tests, r²SCAN's volumes for metals with moments on americium ran from 4 to 15% too large. In our tests against measurement, r²SCAN bound trivalent americium too weakly, by about 0.8 eV for each Am atom, and tetravalent by 0.4. So it can make americium divalent where it really isn't.", "The ground state's moments on americium are the spins alone, without the orbital moments that spin–orbit coupling brings. In trivalent americium, the usual kind, the orbital moment cancels the spin, so americium may really have no moment.", "DFT can miss strong correlation in the 5f bands of americium, so the real states at the Fermi level may be quite different.", "r²SCAN can give a metal moments that are too large, or that the real one lacks, and can choose the wrong order."], "caution": "Some of these results are doubtful; see the notes after them.", "structure": {"cell": {"a": 10.618, "b": 9.721, "c": 6.249, "beta": 109.35}, "sites": [["Am", "4e", 0, 0.0897, 0.25], ["Am", "4e", 0, 0.6971, 0.25], ["Mo", "8f", 0.206, 0.4106, 0.2498], ["N", "8f", 0.1104, 0.1058, 0.6471], ["N", "8f", 0.1311, 0.2499, 0.1433], ["N", "8f", 0.1447, 0.4786, 0.4881]], "relaxed_in": "r²SCAN", "starting_structure": "a guess, made by putting other elements into another crystal's structure, with its cell estimated from like compounds, by learned potentials and a fit to DFT's volumes"}, "values": {"sites": {"Am1": {"Vzz_1e21_V_per_m2": null}, "Am2": {"Vzz_1e21_V_per_m2": null}, "Mo": {"Vzz_1e21_V_per_m2": 5.61, "asymmetry": 0.41, "isotope": "95Mo", "quadrupole_coupling_size_MHz": 2.99, "highest_NQR_line_MHz": 0.868}, "N1": {"Vzz_1e21_V_per_m2": -1.14, "asymmetry": 0.95, "Vzz_axis": "at 38° to its shortest bond (to Mo)", "isotope": "14N", "quadrupole_coupling_size_MHz": 0.561, "highest_NQR_line_MHz": 0.555}, "N2": {"Vzz_1e21_V_per_m2": -2.09, "asymmetry": 0.29, "Vzz_axis": "towards a neighbouring Mo", "isotope": "14N", "quadrupole_coupling_size_MHz": 1.03, "highest_NQR_line_MHz": 0.85}, "N3": {"Vzz_1e21_V_per_m2": -0.9, "asymmetry": 0.81, "Vzz_axis": "at 27° to its shortest bond (to Mo)", "isotope": "14N", "quadrupole_coupling_size_MHz": 0.443, "highest_NQR_line_MHz": 0.422}}}, "ground_state": {"method": "r²SCAN", "program": "dft", "energy_above_hull_meV_per_atom": 0, "magnetic_order": "ferromagnetic"}, "notes_on_the_results": {"notes": ["In 10²¹ V/m², Vzz comes out as +35.5 (asymmetry 0.68) at Am1 and +36.2 (asymmetry 0.35) at Am2. That isn't given as a value, since the f shell may be partly filled, and this calculation can't be relied on for which of its orbitals are filled.", "By Löwdin's projections, N1's p orbital along the axis of Vzz holds 1.36 electrons, and the two across it 1.34 each on average; N2's p orbital along the axis of Vzz holds 1.31 electrons, and the two across it 1.31 each on average; N3's p orbital along the axis of Vzz holds 1.33 electrons, and the two across it 1.38 each on average. These counts move charge from anions to cations, so they compare only between sites with like neighbours, and to about 0.03 electron. In our tests an imbalance of under 0.2 electron followed the gradient poorly.", "At Mo, a coarser mesh of k-points may change the gradient by up to a quarter, or by 0.04 × 10²¹ V/m² where it is small.", "Where the asymmetry is near 1, Vzz's sign and axis say little.", "The remaining notes are on the crystal's structure and ground state.", "Spin–orbit coupling takes the ground state's density of states at the Fermi level from 0.39 to 0.61 per eV per atom. So large a change may come from a sharp peak, and is then unreliable."]}, "run_times": {"this_property": ["r²SCAN single point with electric field gradients, 2 runs (20 atoms, spin-polarised): 1.9 min (320 k-points) and 5.2 min (700 k-points) on 16 vCPUs (Intel Xeon).", "r²SCAN single point (20 atoms, 320 k-points, spin-polarised): 3.0 min on 16 vCPUs (Intel Xeon).", "Together these used 2.7 vCPU-hours."]}}